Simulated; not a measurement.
{"formula": "Pb2Ni(PO4)2", "space_group": "P2_1/c", "property": "magnetic ground state among collinear orders", "method": {"name": "r²SCAN+U (U = 2.4 eV on Ni)", "program": "dft", "known_error": "On oxides and halides with a U in our tests, it told rightly whether a magnet has a net moment or is an antiferromagnet in 158 of 184, missed measured ordered moments by 0.3 μB on average, and gave an order to 10 of 11 that really have none. Its competing phases and elements may have used any of our builds. Put on one zero, their energies agreed within 0.13 meV per atom in nine of ten, but about one magnetic run in fifty ended in another state."}, "notes": ["The moments are spins alone, and a site's is that within a sphere whose radius is about 0.4 of its atom's shortest bond.", "A label such as O5 counts that element's sites, in the structure's order.", "The values with spin–orbit coupling rest on a further run, with no atom moved and the spins started along c. All the others leave it out.", "In our tests on oxides of divalent Mn or Ni, the gap in r²SCAN with a U was mostly too narrow, by up to 1.8 eV.", "With spin–orbit coupling a gap in r²SCAN+U is usually too narrow, so it needn't be nearer the real one than the gap without."], "caution": "Some of these results are doubtful; see the notes after them.", "values": {"magnetic_order": "antiferromagnetic", "kind_of_order_is_decided_in_this_method": true, "net_moment_μB_per_formula_unit": 0.0, "site_moments_μB": {"Ni": [1.72, -1.72], "O5": [0.03, -0.03]}, "with_spin_orbit": {"sizes_of_spin_moments_μB": {"Ni": 1.72}}, "without_it_on_the_same_k_points": {"sizes_of_spin_moments_μB": {"Ni": 1.72}}, "list_of_orders": [{"order": "the ground state's order (spins opposed in all of the Ni–Ni pairs at 4.78 Å, none at 5.17 Å and none at 5.53 Å)", "energy_meV_per_magnetic_atom": -1.1}, {"order": "spins opposed in all of the Ni–Ni pairs at 4.78 Å, none at 5.17 Å and half at 5.53 Å", "energy_meV_per_magnetic_atom": -1.0}, {"order": "spins opposed in all of the Ni–Ni pairs at 4.78 Å, none at 5.17 Å and all at 5.53 Å", "energy_meV_per_magnetic_atom": -1.0}, {"order": "spins opposed in none of the Ni–Ni pairs at 4.78 Å, all at 5.17 Å and none at 5.53 Å", "energy_meV_per_magnetic_atom": -0.9}, {"order": "parallel spins", "energy_meV_per_magnetic_atom": 0}]}, "structure": {"cell": {"a": 5.295, "b": 15.493, "c": 8.464, "beta": 90.13}, "sites": [["Pb", "4e", 0.2357, 0.2366, 0.3183], ["Pb", "4e", 0.2503, 0.0074, 0.6764], ["Ni", "4e", 0.2846, 0.6353, 0.5202], ["P", "4e", 0.2409, 0.6653, 0.9051], ["P", "4e", 0.2564, 0.074, 0.0766], ["O", "4e", 0.0076, 0.1537, 0.5011], ["O", "4e", 0.0406, 0.1379, 0.1173], ["O", "4e", 0.1664, 0.6821, 0.7309], ["O", "4e", 0.1788, 0.5183, 0.6031], ["O", "4e", 0.3487, 0.0962, 0.9063], ["O", "4e", 0.4009, 0.7417, 0.9655], ["O", "4e", 0.3956, 0.5812, 0.925], ["O", "4e", 0.4897, 0.0968, 0.1831]], "relaxed_in": "r²SCAN+U (U = 2.4 eV on Ni)", "starting_structure": "a measured one from the Crystallography Open Database"}, "ground_state": {"method": "r²SCAN+U", "program": "dft", "energy_above_hull_meV_per_atom": 0}, "notes_on_the_results": {"notes": ["By their coarse meshes of k-points, the list's energies can be several meV off.", "Spins are opposed in all of the Ni–Ni pairs at 4.78 Å and in none at 5.17 Å. The spins form (100) layers 2.3 to 3.0 Å apart, two up and two down.", "This is the lowest state found from 14 collinear starts. The list's distances and energies, per Ni, are from rougher runs with fewer k-points, on the structure relaxed from parallel spins. With the full k-points, and relaxed only where that promised a gain, this state lies 1.1 meV per Ni below parallel spins. Relaxing this order promised next to no gain, so its structure is the one to which the parallel start relaxed. The list leaves out further states, from −0.9 up.", "The ground state's band edges weren't searched for again with spin–orbit coupling, so its gap with that may be too wide."]}}